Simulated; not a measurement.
{"formula": "C6H10O3", "space_group": "P-1", "property": "orbital make-up of the electronic states", "method": {"name": "r²SCAN+rVV10, with Löwdin's projections of the states", "program": "our DFT code", "known_error": "In our tests on 61 crystals, our DFT code and VASP agreed within 0.05 eV on a centre and 1 point on a share nine times in ten, but another choice of orbitals often changes a share by 10 to 60% of itself, and typically moves a centre by 0.1 eV, or by 0.3 for an early metal's d and 0.7 for a metal's p."}, "notes": ["Our DFT code projects the states on free atoms' orbitals, made orthogonal by Löwdin's method, and our own script averages over energy, so counts and shares are approximate.", "A shell's centre is the mean energy of the middle 80% of its filled states, over all its element's atoms, and its marks are the means around their 10% and 90% points. Its count includes its share of the bonds, so a formally empty shell has one too.", "Energies are from the valence-band top, and states are counted down to −12 eV. A shell may have gaps between its marks, so its centre is a mean and needn't be a level. Weight in a distant band can pull a mark far out, and the centre too.", "The shares of the highest filled and the lowest empty state are means over any states that are degenerate with them. Those within 0.3 eV can differ, since a flatter band nearby can outweigh that state.", "The rest of the states lies in shells that aren't named, such as most elements' outer s, or in no orbital, as between the atoms.", "The remaining notes are on the crystal's structure and ground state.", "In a crystal of molecules, the gap in r²SCAN+rVV10 was typically 35 to 45% narrower than by G₀W₀ in our tests."], "caution": "Some of these results are doubtful; see the notes after them.", "values": {"filled_shells": {"C 2p": {"electrons_per_atom": 2.7, "centre_eV": -5.27, "lower_mark_eV": -8.9, "upper_mark_eV": -2.1}, "H 1s": {"electrons_per_atom": 0.6, "centre_eV": -5.95, "lower_mark_eV": -10.4, "upper_mark_eV": -3.0}, "O 2p": {"electrons_per_atom": 4.8, "centre_eV": -4.5, "lower_mark_eV": -8.7, "upper_mark_eV": -1.4}}, "shares_within_0.3_eV_of_the_valence_band_top_percent": {"C 2p": 57, "O 2p": 32, "H 1s": 9, "the rest": 2}, "shares_within_0.3_eV_of_the_conduction_band_bottom_percent": {"C 2p": 65, "O 2p": 20, "H 1s": 12, "the rest": 3}, "shares_of_the_highest_filled_state_percent": {"C 2p": 58, "O 2p": 32, "H 1s": 8, "the rest": 2}, "shares_of_the_lowest_empty_state_percent": {"C 2p": 62, "O 2p": 22, "H 1s": 13, "the rest": 3}}, "structure": {"cell": {"a": 6.646, "b": 6.908, "c": 7.738, "alpha": 111.48, "beta": 95.07, "gamma": 107.91}, "sites": [["C", "2i", 0.1302, 0.1919, 0.3751], ["C", "2i", 0.1372, 0.318, 0.0959], ["C", "2i", 0.1903, 0.3164, 0.5931], ["C", "2i", 0.1819, 0.3709, 0.3021], ["C", "2i", 0.268, 0.5773, 0.4489], ["C", "2i", 0.2779, 0.5583, 0.6297], ["H", "2i", -0.0291, 0.1988, 0.0274], ["H", "2i", 0.0422, 0.9146, 0.6787], ["H", "2i", 0.0486, 0.2829, 0.6551], ["H", "2i", 0.1587, 0.4666, 0.0691], ["H", "2i", 0.2221, 0.083, 0.3242], ["H", "2i", 0.2454, 0.2392, 0.0255], ["H", "2i", 0.3102, 0.2743, 0.6631], ["H", "2i", 0.3693, 0.7871, 0.3306], ["H", "2i", 0.4094, 0.7727, 0.0267], ["H", "2i", 0.4605, 0.0016, 0.7972], ["O", "2i", 0.3341, 0.7825, 0.4525], ["O", "2i", 0.3475, 0.7208, 0.7869], ["O", "2i", 0.469, 0.8372, 0.1642]], "relaxed_in": "r²SCAN+rVV10", "starting_structure": "a measured one from the Crystallography Open Database"}, "ground_state": {"method": "r²SCAN+rVV10", "program": "our DFT code", "energy_above_hull_meV_per_atom": 134, "magnetic_order": "none"}, "notes_on_the_results": {"notes": ["What a shell has below the lowest energy that is counted, as in the 2s bands of N, O and F, is left out, so its count can be short. That limit may run through a band here, so the marks and centres of H 1s may depend on it.", "The remaining notes are on the crystal's structure and ground state.", "Its volume ends 7% smaller than in the measured structure from which it began. The calculation leaves out thermal and zero-point expansion."]}, "run_times": {"this_property": ["Our DFT code, r²SCAN+rVV10 single point with density of states (38 atoms, 80 k-points, 720-point k-mesh for the density of states): 1.7 min on 16 vCPUs (Intel Xeon)."]}}